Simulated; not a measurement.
{"material": "amorphous B₀.₆Hf₀.₄O₁.₀₃N₀.₄₄ on 4H-SiC", "family": "amorphous insulators on GaN and silicon carbide", "design": {"channel": "4H-SiC", "host": "B", "guest": "Hf", "share": 0.4, "nitrogen": 0.3}, "what": "one periodic stack of amorphous B₀.₆Hf₀.₄O₁.₀₃N₀.₄₄ and 4H-SiC(0001), with two interfaces", "formula": "Hf18B27C120H24N23O54Si120", "method": "Quenched from the melt with the learned potential PET-MAD, and partly relaxed in r²SCAN with the channel's inner planes held. The barriers use this stack's line-up, HSE06 edges for the channel, and dielectric-dependent PBE0 edges for the vibrating glass. The channel is two mirrored halves, whose backs are capped with hydrogen and face each other across a gap.", "check_against_measurements": {"summary": "Barriers for holes were compared with 18 photoemission values from three groups, mostly of simple oxides on GaN. A change of insulator within one group's values was 0.63 eV off, against 1.03 eV for predicting no change, but among the metal oxides alone it was hardly better than predicting no change. Barriers for electrons failed the same check (1.6 eV off, no better than no change), and oxynitrides, the interface's own dipole and the other properties are unchecked.", "properties": {"barrier for holes": {"bar": "missed, with an error in a change of 0.63 eV, where 0.5 was allowed and predicting no change gives 1.03", "least_change_taken_as_resolved": "0.65 eV"}}, "failed": {"barrier for electrons": "an error in a change of 1.63 eV, against a bar of 0.50 and 1.60 for predicting no change"}}, "known_limit": "Against 12 measured cases on GaN and SiC, ten of this method's conduction edges were within about 0.8 eV, as often high as low. MgO's was about 3 eV too low, and that of an oxide of Al and Ti 1.5 eV too high. So a change in the barrier for electrons between insulators was no better than predicting none.", "caveats": ["By our own rule, a cell is partly crystallised if its cations' strongest Bragg peak is over half a perfect crystal's. Glassy ones have 0.15 to 0.4 of it, and some lie between.", "The hybrid's gaps of these glasses can miss those of real films by about 2 eV either way. Silica's is 9.9 eV against a measured 8.9 (Afanas'ev and Stesmans, 2000), and MgO's barriers on GaN are 2.3 eV for holes and 0.1 for electrons, against a measured 1.2 and 2.8 (Supardan and colleagues, 2019)."], "quench_ps": 13.8, "partly_crystallised": false, "strongest_bragg_peak_of_the_cations": 0.2, "barriers_ev": {"electrons": 1.74, "holes": 0.806}, "r2scan_gap_at_one_k_point_ev": 2.089, "largest_force_left_ev_angstrom": 0.039, "structure_from_learned_potential": {"lattice_angstrom": [[9.228, 5.328, 0.0], [-9.228, 5.328, 0.0], [0.0, 0.0, 45.679]], "sites_fractional": [["Si", 0.0039, 0.5068, 0.6027], ["Si", 0.1638, 0.8328, 0.5974], ["Si", 0.0027, 0.0008, 0.5999], ["Si", 0.1693, 0.3371, 0.5993], ["Si", 0.3359, 0.6681, 0.5999], ["Si", 0.339, 0.1703, 0.5986], ["Si", 0.4902, 0.4972, 0.5978], ["Si", 0.6683, 0.8428, 0.5994], ["Si", 0.494, 0.9957, 0.5988], ["Si", 0.664, 0.3346, 0.5994], ["Si", 0.8284, 0.6681, 0.6018], ["Si", 0.833, 0.1651, 0.6008], ["C", 0.1675, 0.6661, 0.5864], ["C", 0.3317, 0.0012, 0.5852], ["C", 0.1696, 0.1685, 0.5868], ["C", 0.3301, 0.5019, 0.5842], ["C", 0.4993, 0.8344, 0.5853], ["C", 0.5013, 0.3365, 0.5848], ["C", 0.6625, 0.6679, 0.5879], ["C", 0.8372, 0.0033, 0.5856], ["C", 0.6648, 0.1661, 0.5873], ["C", 0.8341, 0.5025, 0.5886], ["C", 0.9945, 0.8313, 0.5859], ["C", 0.9987, 0.3365, 0.5881], ["Si", 0.1665, 0.6655, 0.5449], ["Si", 0.3331, 0.0003, 0.5442], ["Si", 0.1671, 0.1669, 0.5449], ["Si", 0.3326, 0.5005, 0.5439], ["Si", 0.4997, 0.8333, 0.5444], ["Si", 0.5002, 0.3338, 0.544], ["Si", 0.6663, 0.6671, 0.5453], ["Si", 0.8342, 0.0007, 0.5446], ["Si", 0.6665, 0.1663, 0.5451], ["Si", 0.834, 0.5008, 0.5456], ["Si", 0.9981, 0.8326, 0.5447], ["Si", 0.9997, 0.3343, 0.5456], ["C", 0.1667, 0.5, 0.5312], ["C", 0.3333, 0.8333, 0.5312], ["C", 0.1667, 1.0, 0.5312], ["C", 0.3333, 0.3333, 0.5312], ["C", 0.5, 0.6667, 0.5312], ["C", 0.5, 0.1667, 0.5312], ["C", 0.6667, 0.5, 0.5312], ["C", 0.8333, 0.8333, 0.5312], ["C", 0.6667, 1.0, 0.5312], ["C", 0.8333, 0.3333, 0.5312], ["C", 0.0, 0.6667, 0.5312], ["C", 0.0, 0.1667, 0.5312], ["Si", 0.1667, 0.5, 0.4897], ["Si", 0.3333, 0.8333, 0.4897], ["Si", 0.1667, 1.0, 0.4897], ["Si", 0.3333, 0.3333, 0.4897], ["Si", 0.5, 0.6667, 0.4897], ["Si", 0.5, 0.1667, 0.4897], ["Si", 0.6667, 0.5, 0.4897], ["Si", 0.8333, 0.8333, 0.4897], ["Si", 0.6667, 1.0, 0.4897], ["Si", 0.8333, 0.3333, 0.4897], ["Si", 0.0, 0.6667, 0.4897], ["Si", 0.0, 0.1667, 0.4897], ["C", 0.1667, 0.6667, 0.4759], ["C", 0.3333, 0.0, 0.4759], ["C", 0.1667, 0.1667, 0.4759], ["C", 0.3333, 0.5, 0.4759], ["C", 0.5, 0.8333, 0.4759], ["C", 0.5, 0.3333, 0.4759], ["C", 0.6667, 0.6667, 0.4759], ["C", 0.8333, 0.0, 0.4759], ["C", 0.6667, 0.1667, 0.4759], ["C", 0.8333, 0.5, 0.4759], ["C", 0.0, 0.8333, 0.4759], ["C", 0.0, 0.3333, 0.4759], ["Si", 0.1667, 0.6667, 0.4346], ["Si", 0.3333, 0.0, 0.4346], ["Si", 0.1667, 0.1667, 0.4346], ["Si", 0.3333, 0.5, 0.4346], ["Si", 0.5, 0.8333, 0.4346], ["Si", 0.5, 0.3333, 0.4346], ["Si", 0.6667, 0.6667, 0.4346], ["Si", 0.8333, 0.0, 0.4346], ["Si", 0.6667, 0.1667, 0.4346], ["Si", 0.8333, 0.5, 0.4346], ["Si", 0.0, 0.8333, 0.4346], ["Si", 0.0, 0.3333, 0.4346], ["C", 1.0, 0.5, 0.4209], ["C", 0.1667, 0.8333, 0.4209], ["C", 0.0, 0.0, 0.4209], ["C", 0.1667, 0.3333, 0.4209], ["C", 0.3333, 0.6667, 0.4209], ["C", 0.3333, 0.1667, 0.4209], ["C", 0.5, 0.5, 0.4209], ["C", 0.6667, 0.8333, 0.4209], ["C", 0.5, 1.0, 0.4209], ["C", 0.6667, 0.3333, 0.4209], ["C", 0.8333, 0.6667, 0.4209], ["C", 0.8333, 0.1667, 0.4209], ["Si", 1.0, 0.5, 0.3795], ["Si", 0.1667, 0.8333, 0.3795], ["Si", 0.0, 0.0, 0.3795], ["Si", 0.1667, 0.3333, 0.3795], ["Si", 0.3333, 0.6667, 0.3795], ["Si", 0.3333, 0.1667, 0.3795], ["Si", 0.5, 0.5, 0.3795], ["Si", 0.6667, 0.8333, 0.3795], ["Si", 0.5, 1.0, 0.3795], ["Si", 0.6667, 0.3333, 0.3795], ["Si", 0.8333, 0.6667, 0.3795], ["Si", 0.8333, 0.1667, 0.3795], ["C", 0.1667, 0.6667, 0.3656], ["C", 0.3333, 0.0, 0.3656], ["C", 0.1667, 0.1667, 0.3656], ["C", 0.3333, 0.5, 0.3656], ["C", 0.5, 0.8333, 0.3656], ["C", 0.5, 0.3333, 0.3656], ["C", 0.6667, 0.6667, 0.3656], ["C", 0.8333, 0.0, 0.3656], ["C", 0.6667, 0.1667, 0.3656], ["C", 0.8333, 0.5, 0.3656], ["C", 0.0, 0.8333, 0.3656], ["C", 0.0, 0.3333, 0.3656], ["H", 0.1667, 0.6667, 0.3422], ["H", 0.3333, 0.0, 0.3422], ["H", 0.1667, 0.1667, 0.3422], ["H", 0.3333, 0.5, 0.3422], ["H", 0.5, 0.8333, 0.3422], ["H", 0.5, 0.3333, 0.3422], ["H", 0.6667, 0.6667, 0.3422], ["H", 0.8333, 0.0, 0.3422], ["H", 0.6667, 0.1667, 0.3422], ["H", 0.8333, 0.5, 0.3422], ["H", 0.0, 0.8333, 0.3422], ["H", 0.0, 0.3333, 0.3422], ["Si", 0.0095, 0.5039, 0.0003], ["Si", 0.1625, 0.8317, 0.0025], ["Si", 0.9999, 0.9977, 0.9997], ["Si", 0.1732, 0.3338, 0.0001], ["Si", 0.3381, 0.6678, 0.0011], ["Si", 0.3381, 0.1629, 0.999], ["Si", 0.5066, 0.5074, 0.0011], ["Si", 0.6652, 0.8484, 0.9971], ["Si", 0.4982, 0.0017, 0.0009], ["Si", 0.6799, 0.3379, 0.9969], ["Si", 0.83, 0.6653, 0.0008], ["Si", 0.8434, 0.1718, 0.9991], ["C", 0.1723, 0.6691, 0.0145], ["C", 0.3327, 0.9992, 0.0149], ["C", 0.1705, 0.1648, 0.0129], ["C", 0.3376, 0.5008, 0.0138], ["C", 0.5007, 0.8367, 0.0141], ["C", 0.5068, 0.3359, 0.0109], ["C", 0.6689, 0.6769, 0.0132], ["C", 0.8355, 0.0025, 0.0129], ["C", 0.6718, 0.1691, 0.0123], ["C", 0.8391, 0.5027, 0.0134], ["C", 0.996, 0.8318, 0.0143], ["C", 0.007, 0.3365, 0.0139], ["Si", 0.1677, 0.667, 0.0556], ["Si", 0.3333, 1.0, 0.0557], ["Si", 0.1673, 0.1661, 0.0548], ["Si", 0.3339, 0.5, 0.0554], ["Si", 0.5005, 0.834, 0.0553], ["Si", 0.5015, 0.3335, 0.0542], ["Si", 0.6673, 0.6697, 0.0549], ["Si", 0.8332, 0.9999, 0.0547], ["Si", 0.668, 0.1677, 0.0545], ["Si", 0.8341, 0.5, 0.0549], ["Si", 0.9986, 0.833, 0.0555], ["Si", 0.0009, 0.3336, 0.0551], ["C", 0.1667, 0.5, 0.0688], ["C", 0.3333, 0.8333, 0.0688], ["C", 0.1667, 1.0, 0.0688], ["C", 0.3333, 0.3333, 0.0688], ["C", 0.5, 0.6667, 0.0688], ["C", 0.5, 0.1667, 0.0688], ["C", 0.6667, 0.5, 0.0688], ["C", 0.8333, 0.8333, 0.0688], ["C", 0.6667, 1.0, 0.0688], ["C", 0.8333, 0.3333, 0.0688], ["C", 0.0, 0.6667, 0.0688], ["C", 0.0, 0.1667, 0.0688], ["Si", 0.1667, 0.5, 0.1102], ["Si", 0.3333, 0.8333, 0.1102], ["Si", 0.1667, 1.0, 0.1102], ["Si", 0.3333, 0.3333, 0.1102], ["Si", 0.5, 0.6667, 0.1102], ["Si", 0.5, 0.1667, 0.1102], ["Si", 0.6667, 0.5, 0.1102], ["Si", 0.8333, 0.8333, 0.1102], ["Si", 0.6667, 1.0, 0.1102], ["Si", 0.8333, 0.3333, 0.1102], ["Si", 0.0, 0.6667, 0.1102], ["Si", 0.0, 0.1667, 0.1102], ["C", 0.1667, 0.6667, 0.124], ["C", 0.3333, 0.0, 0.124], ["C", 0.1667, 0.1667, 0.124], ["C", 0.3333, 0.5, 0.124], ["C", 0.5, 0.8333, 0.124], ["C", 0.5, 0.3333, 0.124], ["C", 0.6667, 0.6667, 0.124], ["C", 0.8333, 0.0, 0.124], ["C", 0.6667, 0.1667, 0.124], ["C", 0.8333, 0.5, 0.124], ["C", 0.0, 0.8333, 0.124], ["C", 0.0, 0.3333, 0.124], ["Si", 0.1667, 0.6667, 0.1654], ["Si", 0.3333, 0.0, 0.1654], ["Si", 0.1667, 0.1667, 0.1654], ["Si", 0.3333, 0.5, 0.1654], ["Si", 0.5, 0.8333, 0.1654], ["Si", 0.5, 0.3333, 0.1654], ["Si", 0.6667, 0.6667, 0.1654], ["Si", 0.8333, 0.0, 0.1654], ["Si", 0.6667, 0.1667, 0.1654], ["Si", 0.8333, 0.5, 0.1654], ["Si", 0.0, 0.8333, 0.1654], ["Si", 0.0, 0.3333, 0.1654], ["C", 1.0, 0.5, 0.179], ["C", 0.1667, 0.8333, 0.179], ["C", 0.0, 0.0, 0.179], ["C", 0.1667, 0.3333, 0.179], ["C", 0.3333, 0.6667, 0.179], ["C", 0.3333, 0.1667, 0.179], ["C", 0.5, 0.5, 0.179], ["C", 0.6667, 0.8333, 0.179], ["C", 0.5, 1.0, 0.179], ["C", 0.6667, 0.3333, 0.179], ["C", 0.8333, 0.6667, 0.179], ["C", 0.8333, 0.1667, 0.179], ["Si", 1.0, 0.5, 0.2205], ["Si", 0.1667, 0.8333, 0.2205], ["Si", 0.0, 0.0, 0.2205], ["Si", 0.1667, 0.3333, 0.2205], ["Si", 0.3333, 0.6667, 0.2205], ["Si", 0.3333, 0.1667, 0.2205], ["Si", 0.5, 0.5, 0.2205], ["Si", 0.6667, 0.8333, 0.2205], ["Si", 0.5, 1.0, 0.2205], ["Si", 0.6667, 0.3333, 0.2205], ["Si", 0.8333, 0.6667, 0.2205], ["Si", 0.8333, 0.1667, 0.2205], ["C", 0.1667, 0.6667, 0.2343], ["C", 0.3333, 0.0, 0.2343], ["C", 0.1667, 0.1667, 0.2343], ["C", 0.3333, 0.5, 0.2343], ["C", 0.5, 0.8333, 0.2343], ["C", 0.5, 0.3333, 0.2343], ["C", 0.6667, 0.6667, 0.2343], ["C", 0.8333, 0.0, 0.2343], ["C", 0.6667, 0.1667, 0.2343], ["C", 0.8333, 0.5, 0.2343], ["C", 0.0, 0.8333, 0.2343], ["C", 0.0, 0.3333, 0.2343], ["H", 0.1667, 0.6667, 0.2577], ["H", 0.3333, 0.0, 0.2577], ["H", 0.1667, 0.1667, 0.2577], ["H", 0.3333, 0.5, 0.2577], ["H", 0.5, 0.8333, 0.2577], ["H", 0.5, 0.3333, 0.2577], ["H", 0.6667, 0.6667, 0.2577], ["H", 0.8333, 0.0, 0.2577], ["H", 0.6667, 0.1667, 0.2577], ["H", 0.8333, 0.5, 0.2577], ["H", 0.0, 0.8333, 0.2577], ["H", 0.0, 0.3333, 0.2577], ["Hf", 0.5216, 0.7184, 0.663], ["N", 0.7697, 0.2085, 0.7157], ["O", 0.1373, 0.8191, 0.9673], ["O", 0.9799, 0.4492, 0.7152], ["Hf", 0.5809, 0.2293, 0.7194], ["O", 0.8043, 0.8878, 0.7343], ["O", 0.4608, 0.9932, 0.7877], ["O", 0.8687, 0.1762, 0.9639], ["O", 0.5197, 0.1595, 0.8961], ["O", 0.6177, 0.9018, 0.7732], ["Hf", 0.8035, 0.9299, 0.864], ["B", 0.2286, 0.3146, 0.7019], ["N", 0.1286, 0.5575, 0.7597], ["N", 0.861, 0.7816, 0.7934], ["B", 0.9655, 0.8862, 0.8143], ["N", 0.6246, 0.6046, 0.6758], ["B", 0.8713, 0.3379, 0.7315], ["N", 0.1855, 0.3491, 0.6369], ["B", 0.3255, 0.4099, 0.6504], ["N", 0.4846, 0.001, 0.9627], ["O", 0.1532, 0.8216, 0.6321], ["O", 0.7753, 0.9713, 0.8243], ["O", 0.5672, 0.3877, 0.8252], ["B", 0.2669, 0.6523, 0.7737], ["O", 0.6494, 0.0567, 0.9213], ["B", 0.377, 0.0342, 0.9494], ["O", 0.6388, 0.3243, 0.6358], ["O", 0.6305, 0.3298, 0.7573], ["O", 0.2607, 0.3166, 0.7888], ["O", 0.7152, 0.3553, 0.9613], ["B", 0.9725, 0.9593, 0.6641], ["O", 0.4951, 0.8144, 0.6966], ["B", 0.0864, 0.5738, 0.7293], ["O", 0.5032, 0.1428, 0.6717], ["Hf", 0.5187, 0.7007, 0.9323], ["B", 0.7581, 0.3975, 0.7722], ["O", 0.1835, 0.3254, 0.9643], ["O", 0.0141, 0.5152, 0.6404], ["N", 0.4185, 0.046, 0.7374], ["B", 0.894, 0.2465, 0.8942], ["N", 0.7877, 0.5039, 0.7963], ["N", 0.8608, 0.9833, 0.6759], ["N", 0.143, 0.6993, 0.7115], ["B", 0.5961, 0.9829, 0.9476], ["O", 0.1069, 0.0859, 0.9137], ["O", 0.3548, 0.6698, 0.6355], ["Hf", 0.0332, 0.185, 0.9388], ["O", 0.8911, 0.1276, 0.8833], ["O", 0.8472, 0.6343, 0.7519], ["N", 0.354, 0.4181, 0.6817], ["B", 0.4206, 0.0006, 0.66], ["O", 0.8013, 0.6441, 0.9641], ["B", 0.5086, 0.2275, 0.6474], ["O", 0.344, 0.6603, 0.9648], ["O", 0.2875, 0.3612, 0.8453], ["Hf", 0.8849, 0.0974, 0.7152], ["O", 0.9995, 0.9933, 0.9634], ["Hf", 0.9159, 0.793, 0.7238], ["Hf", 0.822, 0.9489, 0.782], ["B", 0.7906, 0.0047, 0.6503], ["O", 0.1215, 0.8636, 0.8811], ["O", 0.037, 0.6552, 0.9205], ["O", 0.8277, 0.6665, 0.6386], ["O", 0.0924, 0.9442, 0.7409], ["Hf", 0.2142, 0.4308, 0.8145], ["O", 0.3144, 0.6314, 0.7996], ["B", 0.8309, 0.6416, 0.7822], ["O", 0.3439, 0.1303, 0.7815], ["O", 0.4529, 0.4762, 0.6332], ["N", 0.0775, 0.2669, 0.6952], ["N", 0.7813, 0.5129, 0.8971], ["B", 0.64, 0.1616, 0.9041], ["O", 0.4437, 0.8825, 0.864], ["B", 0.5129, 0.466, 0.6875], ["O", 0.2601, 0.2626, 0.7262], ["Hf", 0.0115, 0.3284, 0.6595], ["O", 0.0464, 0.0234, 0.8014], ["O", 0.0316, 0.5144, 0.9648], ["N", 0.9464, 0.8666, 0.8453], ["Hf", 0.0676, 0.8956, 0.9274], ["O", 0.3429, 0.1301, 0.9633], ["B", 0.7734, 0.6436, 0.9021], ["O", 0.3089, 0.9033, 0.6761], ["B", 0.772, 0.4096, 0.8772], ["O", 0.4684, 0.9775, 0.6344], ["B", 0.7125, 0.4414, 0.8239], ["N", 0.869, 0.3672, 0.7625], ["O", 0.549, 0.3745, 0.6998], ["O", 0.3754, 0.1824, 0.6347], ["B", 0.9877, 0.8332, 0.8717], ["N", 0.6523, 0.618, 0.9208], ["Hf", 0.0741, 0.7295, 0.6692], ["O", 0.0164, 0.9957, 0.6354], ["O", 0.6035, 0.8072, 0.8853], ["B", 0.6681, 0.5916, 0.9499], ["B", 0.4074, 0.0582, 0.7692], ["O", 0.0005, 0.3353, 0.914], ["O", 0.8626, 0.6311, 0.6871], ["B", 0.7642, 0.6291, 0.6671], ["Hf", 0.3452, 0.986, 0.8788], ["O", 0.9711, 0.1325, 0.7569], ["Hf", 0.8785, 0.4475, 0.9309], ["N", 0.2915, 0.9474, 0.925], ["N", 0.37, 0.7232, 0.9073], ["N", 0.8433, 0.1506, 0.6386], ["Hf", 0.3542, 0.8529, 0.7166], ["N", 0.6778, 0.8727, 0.6365], ["O", 0.3689, 0.7791, 0.7591], ["N", 0.6411, 0.8788, 0.9588], ["O", 0.7798, 0.4181, 0.8473], ["N", 0.8794, 0.7935, 0.8955], ["B", 0.4931, 0.8957, 0.7754], ["B", 0.4695, 0.8033, 0.884], ["Hf", 0.1684, 0.1339, 0.7606], ["O", 0.0214, 0.3989, 0.8043], ["O", 0.5328, 0.5406, 0.9648], ["O", 0.3236, 0.0895, 0.8465], ["Hf", 0.3633, 0.2513, 0.8224], ["B", 0.0078, 0.4415, 0.777], ["O", 0.0346, 0.8957, 0.6808], ["Hf", 0.2274, 0.7257, 0.9379], ["N", 0.7784, 0.2838, 0.8931]]}, "structure_after_r2scan": {"lattice_angstrom": [[9.228, 5.328, 0.0], [-9.228, 5.328, 0.0], [0.0, 0.0, 45.679]], "sites_fractional": [["Si", 0.0028, 0.505, 0.6028], ["Si", 0.1625, 0.831, 0.5981], ["Si", 0.0015, 0.9981, 0.6003], ["Si", 0.1687, 0.3364, 0.6003], ["Si", 0.3355, 0.6679, 0.6001], ["Si", 0.3372, 0.1687, 0.5989], ["Si", 0.4896, 0.4969, 0.5984], ["Si", 0.6679, 0.8415, 0.5996], ["Si", 0.4933, 0.995, 0.5991], ["Si", 0.6625, 0.3331, 0.5998], ["Si", 0.8268, 0.6651, 0.6018], ["Si", 0.8327, 0.1633, 0.6016], ["C", 0.1668, 0.6653, 0.5865], ["C", 0.3303, 0.9998, 0.5855], ["C", 0.168, 0.1672, 0.5873], ["C", 0.3294, 0.5007, 0.5846], ["C", 0.499, 0.8341, 0.5853], ["C", 0.5, 0.3358, 0.5851], ["C", 0.6618, 0.6666, 0.5878], ["C", 0.8369, 0.0022, 0.5858], ["C", 0.6645, 0.1652, 0.5877], ["C", 0.8327, 0.5004, 0.5886], ["C", 0.9937, 0.8295, 0.5861], ["C", 0.9982, 0.3349, 0.5884], ["Si", 0.1666, 0.6654, 0.5451], ["Si", 0.3328, 0.9999, 0.5444], ["Si", 0.1669, 0.1667, 0.5452], ["Si", 0.3323, 0.5002, 0.5443], ["Si", 0.4996, 0.8332, 0.5446], ["Si", 0.4999, 0.3338, 0.5443], ["Si", 0.6659, 0.6667, 0.5454], ["Si", 0.8341, 0.0005, 0.5449], ["Si", 0.6665, 0.1661, 0.5454], ["Si", 0.8338, 0.5003, 0.5457], ["Si", 0.9979, 0.8322, 0.5449], ["Si", 0.9997, 0.3339, 0.5458], ["C", 0.1667, 0.5, 0.5312], ["C", 0.3333, 0.8333, 0.5312], ["C", 0.1667, 1.0, 0.5312], ["C", 0.3333, 0.3333, 0.5312], ["C", 0.5, 0.6667, 0.5312], ["C", 0.5, 0.1667, 0.5312], ["C", 0.6667, 0.5, 0.5312], ["C", 0.8333, 0.8333, 0.5312], ["C", 0.6667, 1.0, 0.5312], ["C", 0.8333, 0.3333, 0.5312], ["C", 0.0, 0.6667, 0.5312], ["C", 0.0, 0.1667, 0.5312], ["Si", 0.1667, 0.5, 0.4897], ["Si", 0.3333, 0.8333, 0.4897], ["Si", 0.1667, 1.0, 0.4897], ["Si", 0.3333, 0.3333, 0.4897], ["Si", 0.5, 0.6667, 0.4897], ["Si", 0.5, 0.1667, 0.4897], ["Si", 0.6667, 0.5, 0.4897], ["Si", 0.8333, 0.8333, 0.4897], ["Si", 0.6667, 1.0, 0.4897], ["Si", 0.8333, 0.3333, 0.4897], ["Si", 0.0, 0.6667, 0.4897], ["Si", 0.0, 0.1667, 0.4897], ["C", 0.1667, 0.6667, 0.4759], ["C", 0.3333, 0.0, 0.4759], ["C", 0.1667, 0.1667, 0.4759], ["C", 0.3333, 0.5, 0.4759], ["C", 0.5, 0.8333, 0.4759], ["C", 0.5, 0.3333, 0.4759], ["C", 0.6667, 0.6667, 0.4759], ["C", 0.8333, 0.0, 0.4759], ["C", 0.6667, 0.1667, 0.4759], ["C", 0.8333, 0.5, 0.4759], ["C", 0.0, 0.8333, 0.4759], ["C", 0.0, 0.3333, 0.4759], ["Si", 0.1667, 0.6667, 0.4346], ["Si", 0.3333, 0.0, 0.4346], ["Si", 0.1667, 0.1667, 0.4346], ["Si", 0.3333, 0.5, 0.4346], ["Si", 0.5, 0.8333, 0.4346], ["Si", 0.5, 0.3333, 0.4346], ["Si", 0.6667, 0.6667, 0.4346], ["Si", 0.8333, 0.0, 0.4346], ["Si", 0.6667, 0.1667, 0.4346], ["Si", 0.8333, 0.5, 0.4346], ["Si", 0.0, 0.8333, 0.4346], ["Si", 0.0, 0.3333, 0.4346], ["C", 1.0, 0.5, 0.4209], ["C", 0.1667, 0.8333, 0.4209], ["C", 0.0, 0.0, 0.4209], ["C", 0.1667, 0.3333, 0.4209], ["C", 0.3333, 0.6667, 0.4209], ["C", 0.3333, 0.1667, 0.4209], ["C", 0.5, 0.5, 0.4209], ["C", 0.6667, 0.8333, 0.4209], ["C", 0.5, 1.0, 0.4209], ["C", 0.6667, 0.3333, 0.4209], ["C", 0.8333, 0.6667, 0.4209], ["C", 0.8333, 0.1667, 0.4209], ["Si", 1.0, 0.5, 0.3795], ["Si", 0.1667, 0.8333, 0.3795], ["Si", 0.0, 0.0, 0.3795], ["Si", 0.1667, 0.3333, 0.3795], ["Si", 0.3333, 0.6667, 0.3795], ["Si", 0.3333, 0.1667, 0.3795], ["Si", 0.5, 0.5, 0.3795], ["Si", 0.6667, 0.8333, 0.3795], ["Si", 0.5, 1.0, 0.3795], ["Si", 0.6667, 0.3333, 0.3795], ["Si", 0.8333, 0.6667, 0.3795], ["Si", 0.8333, 0.1667, 0.3795], ["C", 0.1667, 0.6667, 0.3656], ["C", 0.3333, 0.0, 0.3656], ["C", 0.1667, 0.1667, 0.3656], ["C", 0.3333, 0.5, 0.3656], ["C", 0.5, 0.8333, 0.3656], ["C", 0.5, 0.3333, 0.3656], ["C", 0.6667, 0.6667, 0.3656], ["C", 0.8333, 0.0, 0.3656], ["C", 0.6667, 0.1667, 0.3656], ["C", 0.8333, 0.5, 0.3656], ["C", 0.0, 0.8333, 0.3656], ["C", 0.0, 0.3333, 0.3656], ["H", 0.1667, 0.6667, 0.3422], ["H", 0.3333, 0.0, 0.3422], ["H", 0.1667, 0.1667, 0.3422], ["H", 0.3333, 0.5, 0.3422], ["H", 0.5, 0.8333, 0.3422], ["H", 0.5, 0.3333, 0.3422], ["H", 0.6667, 0.6667, 0.3422], ["H", 0.8333, 0.0, 0.3422], ["H", 0.6667, 0.1667, 0.3422], ["H", 0.8333, 0.5, 0.3422], ["H", 0.0, 0.8333, 0.3422], ["H", 0.0, 0.3333, 0.3422], ["Si", 0.0069, 0.5015, 0.0003], ["Si", 0.1607, 0.8293, 0.0024], ["Si", 0.9978, 0.9954, 0.9996], ["Si", 0.1698, 0.3304, 0.9994], ["Si", 0.3358, 0.6648, 0.0011], ["Si", 0.3359, 0.16, 0.9988], ["Si", 0.5043, 0.5042, 0.0013], ["Si", 0.6628, 0.8446, 0.9971], ["Si", 0.4959, 0.9988, 0.0007], ["Si", 0.6777, 0.3355, 0.9971], ["Si", 0.8288, 0.663, 0.0009], ["Si", 0.8407, 0.1687, 0.9988], ["C", 0.1704, 0.6668, 0.0145], ["C", 0.3308, 0.9969, 0.0149], ["C", 0.1689, 0.1629, 0.0126], ["C", 0.335, 0.4974, 0.0137], ["C", 0.4987, 0.8341, 0.0142], ["C", 0.5047, 0.3333, 0.011], ["C", 0.6673, 0.6739, 0.0134], ["C", 0.8337, 0.0002, 0.0129], ["C", 0.6696, 0.1664, 0.0122], ["C", 0.8373, 0.5007, 0.0136], ["C", 0.9947, 0.8302, 0.0144], ["C", 0.0045, 0.334, 0.0137], ["Si", 0.1675, 0.6666, 0.0555], ["Si", 0.3329, 0.9994, 0.0555], ["Si", 0.167, 0.1657, 0.0545], ["Si", 0.3332, 0.4991, 0.0552], ["Si", 0.5001, 0.8336, 0.0552], ["Si", 0.501, 0.3329, 0.0541], ["Si", 0.6671, 0.6695, 0.0549], ["Si", 0.8327, 0.9994, 0.0545], ["Si", 0.6677, 0.1671, 0.0543], ["Si", 0.8339, 0.4996, 0.0549], ["Si", 0.9983, 0.8327, 0.0554], ["Si", 0.0006, 0.3331, 0.0548], ["C", 0.1667, 0.5, 0.0688], ["C", 0.3333, 0.8333, 0.0688], ["C", 0.1667, 1.0, 0.0688], ["C", 0.3333, 0.3333, 0.0688], ["C", 0.5, 0.6667, 0.0688], ["C", 0.5, 0.1667, 0.0688], ["C", 0.6667, 0.5, 0.0688], ["C", 0.8333, 0.8333, 0.0688], ["C", 0.6667, 1.0, 0.0688], ["C", 0.8333, 0.3333, 0.0688], ["C", 0.0, 0.6667, 0.0688], ["C", 0.0, 0.1667, 0.0688], ["Si", 0.1667, 0.5, 0.1102], ["Si", 0.3333, 0.8333, 0.1102], ["Si", 0.1667, 1.0, 0.1102], ["Si", 0.3333, 0.3333, 0.1102], ["Si", 0.5, 0.6667, 0.1102], ["Si", 0.5, 0.1667, 0.1102], ["Si", 0.6667, 0.5, 0.1102], ["Si", 0.8333, 0.8333, 0.1102], ["Si", 0.6667, 1.0, 0.1102], ["Si", 0.8333, 0.3333, 0.1102], ["Si", 0.0, 0.6667, 0.1102], ["Si", 0.0, 0.1667, 0.1102], ["C", 0.1667, 0.6667, 0.124], ["C", 0.3333, 0.0, 0.124], ["C", 0.1667, 0.1667, 0.124], ["C", 0.3333, 0.5, 0.124], ["C", 0.5, 0.8333, 0.124], ["C", 0.5, 0.3333, 0.124], ["C", 0.6667, 0.6667, 0.124], ["C", 0.8333, 0.0, 0.124], ["C", 0.6667, 0.1667, 0.124], ["C", 0.8333, 0.5, 0.124], ["C", 0.0, 0.8333, 0.124], ["C", 0.0, 0.3333, 0.124], ["Si", 0.1667, 0.6667, 0.1654], ["Si", 0.3333, 0.0, 0.1654], ["Si", 0.1667, 0.1667, 0.1654], ["Si", 0.3333, 0.5, 0.1654], ["Si", 0.5, 0.8333, 0.1654], ["Si", 0.5, 0.3333, 0.1654], ["Si", 0.6667, 0.6667, 0.1654], ["Si", 0.8333, 0.0, 0.1654], ["Si", 0.6667, 0.1667, 0.1654], ["Si", 0.8333, 0.5, 0.1654], ["Si", 0.0, 0.8333, 0.1654], ["Si", 0.0, 0.3333, 0.1654], ["C", 1.0, 0.5, 0.179], ["C", 0.1667, 0.8333, 0.179], ["C", 0.0, 0.0, 0.179], ["C", 0.1667, 0.3333, 0.179], ["C", 0.3333, 0.6667, 0.179], ["C", 0.3333, 0.1667, 0.179], ["C", 0.5, 0.5, 0.179], ["C", 0.6667, 0.8333, 0.179], ["C", 0.5, 1.0, 0.179], ["C", 0.6667, 0.3333, 0.179], ["C", 0.8333, 0.6667, 0.179], ["C", 0.8333, 0.1667, 0.179], ["Si", 1.0, 0.5, 0.2205], ["Si", 0.1667, 0.8333, 0.2205], ["Si", 0.0, 0.0, 0.2205], ["Si", 0.1667, 0.3333, 0.2205], ["Si", 0.3333, 0.6667, 0.2205], ["Si", 0.3333, 0.1667, 0.2205], ["Si", 0.5, 0.5, 0.2205], ["Si", 0.6667, 0.8333, 0.2205], ["Si", 0.5, 1.0, 0.2205], ["Si", 0.6667, 0.3333, 0.2205], ["Si", 0.8333, 0.6667, 0.2205], ["Si", 0.8333, 0.1667, 0.2205], ["C", 0.1667, 0.6667, 0.2343], ["C", 0.3333, 0.0, 0.2343], ["C", 0.1667, 0.1667, 0.2343], ["C", 0.3333, 0.5, 0.2343], ["C", 0.5, 0.8333, 0.2343], ["C", 0.5, 0.3333, 0.2343], ["C", 0.6667, 0.6667, 0.2343], ["C", 0.8333, 0.0, 0.2343], ["C", 0.6667, 0.1667, 0.2343], ["C", 0.8333, 0.5, 0.2343], ["C", 0.0, 0.8333, 0.2343], ["C", 0.0, 0.3333, 0.2343], ["H", 0.1667, 0.6667, 0.2577], ["H", 0.3333, 0.0, 0.2577], ["H", 0.1667, 0.1667, 0.2577], ["H", 0.3333, 0.5, 0.2577], ["H", 0.5, 0.8333, 0.2577], ["H", 0.5, 0.3333, 0.2577], ["H", 0.6667, 0.6667, 0.2577], ["H", 0.8333, 0.0, 0.2577], ["H", 0.6667, 0.1667, 0.2577], ["H", 0.8333, 0.5, 0.2577], ["H", 0.0, 0.8333, 0.2577], ["H", 0.0, 0.3333, 0.2577], ["Hf", 0.5239, 0.7129, 0.6624], ["N", 0.7573, 0.1992, 0.716], ["O", 0.1346, 0.8145, 0.9673], ["O", 0.9752, 0.4334, 0.7131], ["Hf", 0.5662, 0.2168, 0.7212], ["O", 0.7799, 0.8834, 0.7352], ["O", 0.4375, 0.9685, 0.7886], ["O", 0.8647, 0.1712, 0.9635], ["O", 0.5118, 0.1489, 0.8957], ["O", 0.6041, 0.8854, 0.7777], ["Hf", 0.7997, 0.9217, 0.8657], ["B", 0.2266, 0.3027, 0.7023], ["N", 0.1246, 0.5425, 0.7574], ["N", 0.8454, 0.7732, 0.7937], ["B", 0.9544, 0.8742, 0.8146], ["N", 0.6286, 0.6022, 0.6777], ["B", 0.8604, 0.333, 0.7301], ["N", 0.1848, 0.3508, 0.638], ["B", 0.325, 0.4094, 0.6514], ["N", 0.4795, 0.9942, 0.9626], ["O", 0.1521, 0.819, 0.6327], ["O", 0.7791, 0.9746, 0.8266], ["O", 0.5509, 0.3762, 0.8248], ["B", 0.2614, 0.6352, 0.7718], ["O", 0.6424, 0.0475, 0.921], ["B", 0.3721, 0.0278, 0.9491], ["O", 0.6367, 0.3231, 0.6361], ["O", 0.611, 0.3064, 0.7597], ["O", 0.2451, 0.3011, 0.7873], ["O", 0.7126, 0.3514, 0.9617], ["B", 0.9689, 0.9502, 0.6644], ["O", 0.5095, 0.8169, 0.6957], ["B", 0.089, 0.5565, 0.7266], ["O", 0.4991, 0.1414, 0.6721], ["Hf", 0.5141, 0.6918, 0.9325], ["B", 0.7441, 0.3894, 0.7723], ["O", 0.1745, 0.3178, 0.9636], ["O", 0.0124, 0.5127, 0.6403], ["N", 0.4062, 0.0274, 0.7381], ["B", 0.8886, 0.2405, 0.8952], ["N", 0.772, 0.4967, 0.7957], ["N", 0.8582, 0.9741, 0.6767], ["N", 0.1573, 0.6769, 0.7079], ["B", 0.5901, 0.9754, 0.9474], ["O", 0.1062, 0.0786, 0.9138], ["O", 0.3564, 0.6721, 0.6356], ["Hf", 0.0256, 0.1759, 0.9376], ["O", 0.8889, 0.1168, 0.8881], ["O", 0.8169, 0.6283, 0.7509], ["N", 0.3542, 0.4129, 0.6825], ["B", 0.4192, 0.9993, 0.6603], ["O", 0.8003, 0.6426, 0.9644], ["B", 0.5062, 0.226, 0.6477], ["O", 0.3401, 0.6559, 0.965], ["O", 0.2638, 0.3409, 0.844], ["Hf", 0.8747, 0.0899, 0.7162], ["O", 0.994, 0.9882, 0.9633], ["Hf", 0.8785, 0.779, 0.7215], ["Hf", 0.8124, 0.9443, 0.7835], ["B", 0.7912, 0.0006, 0.651], ["O", 0.1157, 0.8513, 0.8807], ["O", 0.0308, 0.6486, 0.9206], ["O", 0.8208, 0.6579, 0.6383], ["O", 0.0564, 0.9262, 0.7391], ["Hf", 0.1949, 0.4124, 0.8128], ["O", 0.3042, 0.6137, 0.7982], ["B", 0.8102, 0.6335, 0.7817], ["O", 0.3252, 0.1088, 0.7816], ["O", 0.4545, 0.4811, 0.6341], ["N", 0.0767, 0.2572, 0.6958], ["N", 0.776, 0.5038, 0.8971], ["B", 0.6326, 0.1515, 0.9035], ["O", 0.437, 0.8717, 0.8642], ["B", 0.5134, 0.4621, 0.6889], ["O", 0.2584, 0.2454, 0.7258], ["Hf", 0.0102, 0.3261, 0.6616], ["O", 0.0386, 0.0106, 0.8012], ["O", 0.0272, 0.5116, 0.9649], ["N", 0.9368, 0.8537, 0.8454], ["Hf", 0.0622, 0.8878, 0.9277], ["O", 0.3411, 0.1263, 0.9633], ["B", 0.7684, 0.6348, 0.9021], ["O", 0.31, 0.8999, 0.6765], ["B", 0.7642, 0.4012, 0.8768], ["O", 0.4704, 0.9791, 0.6347], ["B", 0.6969, 0.4318, 0.8236], ["N", 0.8603, 0.3734, 0.7603], ["O", 0.5487, 0.3721, 0.7019], ["O", 0.3734, 0.1815, 0.6349], ["B", 0.9817, 0.8225, 0.8717], ["N", 0.6488, 0.6091, 0.9211], ["Hf", 0.0744, 0.7199, 0.6693], ["O", 0.0135, 0.9914, 0.6358], ["O", 0.5976, 0.7974, 0.886], ["B", 0.6663, 0.5878, 0.9503], ["B", 0.3898, 0.0366, 0.7695], ["O", 0.9966, 0.3368, 0.9141], ["O", 0.861, 0.6145, 0.6864], ["B", 0.763, 0.6177, 0.667], ["Hf", 0.3375, 0.9754, 0.8787], ["O", 0.9627, 0.1263, 0.7573], ["Hf", 0.8748, 0.4414, 0.9308], ["N", 0.2853, 0.9392, 0.925], ["N", 0.3645, 0.714, 0.9078], ["N", 0.8459, 0.1477, 0.6395], ["Hf", 0.3607, 0.8421, 0.7155], ["N", 0.679, 0.8693, 0.6367], ["O", 0.3648, 0.7632, 0.7579], ["N", 0.6366, 0.8718, 0.9588], ["O", 0.7656, 0.4102, 0.8469], ["N", 0.8748, 0.7847, 0.8957], ["B", 0.4779, 0.8763, 0.7769], ["B", 0.4629, 0.7936, 0.8843], ["Hf", 0.1555, 0.1155, 0.7599], ["O", 0.0065, 0.3942, 0.8025], ["O", 0.5299, 0.5369, 0.9651], ["O", 0.3137, 0.0802, 0.8467], ["Hf", 0.347, 0.2361, 0.8218], ["B", 0.9983, 0.4372, 0.775], ["O", 0.0255, 0.8802, 0.6805], ["Hf", 0.2206, 0.7165, 0.9379], ["N", 0.7706, 0.2725, 0.8922]]}, "definitions": "The barrier for holes is the channel's valence edge less the insulator's, and that for electrons is the insulator's conduction edge less the channel's. By our own rule, the glass's valence edge passes over one filled level for every 20 anions, which in oxides usually puts it 0.2 to 0.7 eV under the highest, and with nitrogen can put it further. Its conduction edge passes over up to as many empty levels that are spread over fewer than ten atoms.", "run_times": ["r²SCAN and HSE06 on the channel's crystal (8 atoms): 8 s on 16 vCPUs (Intel Xeon).", "melt, quench and vibrations of the glass with PET-MAD, 6 runs (124 atoms): 1,481 to 2,968 s each on 4 vCPUs (AMD EPYC, Intel Xeon).", "r²SCAN relaxation of the glass in the DFT code, 6 runs (124 atoms): 357 to 1,011 s each on 16 vCPUs (Intel Xeon).", "levels of the glass in the DFT code, once with HSE06 and twice with dielectric-dependent PBE0, 6 runs (124 atoms): 617 to 1,499 s each on 16 vCPUs (Intel Xeon).", "melt and quench of the insulator on the channel with PET-MAD, 10 runs (290 atoms): 651 to 3,764 s each on 16 vCPUs (AMD EPYC, Intel Xeon).", "r²SCAN relaxation of the stack in the DFT code, 10 runs (386 atoms): 271 to 754 s each on 16 vCPUs (Intel Xeon)."]}